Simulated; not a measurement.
{"film": "amorphous In–Ga–Zn oxide (In:Ga:Zn = 5:1:3)", "defect": "an oxygen vacancy", "series": "Oxygen vacancies in amorphous In–Ga–Zn oxide (In:Ga:Zn = 5:1:3), from site to site", "method": "Plane-wave PAW DFT in our DFT code, at the one k-point (¼, ¼, ¼) and at the film's own fixed lattice. r²SCAN found the structures, with the middle of a smooth cutoff at 330 eV in the searches and then at 540 eV. HSE06, DD-PBE0 and HISS are single points at those structures, at 510 eV. DD-PBE0 has 1/ε∞ = 0.255 of exact exchange, by the film's calculated ε∞, and HISS is a double range-separated hybrid. An even number of electrons was relaxed without spin, and then tested for a lower magnetic state in r²SCAN, but in the hybrids only at saddles with a narrow gap. \"HSE06, relaxed\" is no single point, but has each structure converged again in HSE06. At each charge DFT relaxed starting structures about the site, and for a full shell that stayed there a learned potential proposed more. The lowest form at the site was taken, which needn't be the lowest in the cell. Where hops were searched, it then settled, step by step, into any lower minimum that it reaches with its electrons kept, either over less than 0.2 eV or, if that minimum is no hop away, by a way no higher than its lowest hop. Values are for the settled form unless they say otherwise. A vacancy lies at that O site of the perfect film which is left over when all O are matched to those by the least movement, so it can move while trapped electrons stay on some of the same metals. An ionised one often settles at another site, and its main level then includes that move. Annealing, which wasn't done, would let an ionised one find lower sites and the glass close up further about it, and so raise its levels. A formation energy has the Fermi level at the conduction edge, counts O from ½O₂ and H from ½H₂ at rest, and has Kumagai and Oba's correction for a charge's images. A level (q/q′) is the Fermi level at which those charges tie. Levels are counted from the same method's conduction edge in the perfect cell, with its atoms at rest, so a negative one is in the gap and a positive one in the band. That edge is at Γ, from a 2×2×2 mesh. Electrons that spread over more than a quarter of the atoms are the band's, and give no value. Atoms' shares and charges, lengths and harmonic wavenumbers are r²SCAN's. A free energy adds the ideal gas and three modes for each atom that comes or goes, and no other change in the film's vibrations or edges. To see whether the glass itself had relaxed, each full shell's form was undone, with any missing O put back in the best of up to 25 holes. A form one hop away wasn't, and may include such a gain. It's the end of one of the lowest few hops, and others may end lower. In, Ga and Zn count as bonded to O within 2.65, 2.35 and 2.5 Å, and to H within 2.45, 2.2 and 2.25. A bond to O is broken or made if it passes that by 0.15 Å on both sides. Coordinates are in Å from the O, the vacant site, the H or the middle of two H.", "film's_making": "The film is modelled by 6 cubic, periodic and stoichiometric cells of 168 atoms, with no surface and no hydrogen of their own. A learned potential cooled each from a melt, at 10 K/ps from 1,900 to 700 K, at no pressure. 2 more of this film's cells were dropped for beginning to crystallise. r²SCAN relaxed the cells to zero pressure, though a cube keeps a shear stress of about 1 GPa, and aged them: it put a vacancy (neutral, and +2) or a proton at each O, or a hydride beside each metal atom, relaxed, undid that and relaxed again, and kept any form that was over 0.04 eV lower with no O–O or metal–metal bond. A wider search can still find lower ones. A sputtered or ALD film isn't made so, and its structure may differ.", "known_errors": "At 34 sites r²SCAN's search was repeated with twice the effort and another seed. Of their 60 forms, 49 kept their energy within 0.05 eV. Seven came out lower, by up to 0.4 eV (about 30% of r²SCAN's gap), and four higher, by up to 0.75. Forms in five compositions were relaxed again in cells eight times as large, in r²SCAN at the lower cutoff and with no new search. Some bare vacancies then gave their electrons to the band, and fell by 0.4 to 1.5 eV (30% of r²SCAN's gap or more), so the small cell can hold forms that a film wouldn't. They were all three neutral ones whose filled level lay within 0.3 eV of the conduction edge, three of 13 from there to 0.7, and seven of nine at +1 within 0.6, but none of 13 deeper forms. With electrons kept at the defect, 39 levels moved by 0.05 eV (root mean square; 4% of that gap), and 81 formation energies by 0.06, but 20 others, in which more than five atoms move over 0.5 Å, by 0.18 (15%). At the same structures, 16 r²SCAN levels differed in VASP by 0.04 eV, and 40 formation energies by 0.07 (root mean squares; 3 and 5% of the gap). From each method's conduction edge, 29 levels lay on average 0.57 eV higher in r²SCAN than in the RPA with G₀W₀'s edge, and 0.40 higher in HSE06 (19 and 14% of G₀W₀'s gap). DD-PBE0's and HISS's differed from the RPA's by 2 and 5% of it (root mean squares), though their gaps are 17% wider. Where the ionised vacancy barely stays at its site, how far it settles depends on the search. ", "lab_check": "We found no measured thermodynamic level or formation energy of this defect in an amorphous film, so those and their trends with composition are unchecked. In crystalline ZnO, each method makes the vacancy deep, with no stable +1 charge, as is observed. Its filled level's depth there was 32% (1.0 eV) less than its absorption peak's energy in HSE06, which misses our bar of 0.8 eV, and 9 to 11% less in DD-PBE0 and HISS. With no bar set, 53 neutral vacancies' filled levels in amorphous InGaZnO₄ were compared with the mean optical depths of states in two sorts of transistor, which were put down to vacancies only by comparison with DFT. On average HSE06's were 17 and 31% too shallow, DD-PBE0's 36 and 13% too deep, and HISS's within 15%. HSE06's gap of amorphous InGaZnO₄ is 21% under measured ones, and DD-PBE0's and HISS's are 8 to 9% over.", "cell": {"atoms": "In40 Ga8 Zn24 O96", "side_Å": 12.97, "film's_density_g/cm³": 6.31}, "site": "cell 2, site 151 (GaZn2), an O that was chosen at random, apart from its cell's others", "that_O_in_the_perfect_film": {"its_metals_(and_how_many_O_each_has)": "Ga at 1.85 Å (4 O), Zn at 1.94 Å (4 O), Zn at 1.95 Å (4 O)", "Bader_charge_e": -1.31, "electron's_potential_energy_over_the_mean_at_O_eV": -0.36, "atoms_within_3.5_Å_xyz": "O 0.00 0.00 0.00; Ga 0.61 -1.64 -0.60; Zn 1.00 1.59 -0.46; Zn -1.10 0.22 1.59; In -2.34 -0.78 -1.37; O -0.92 -2.38 -1.34; O 1.50 -2.37 0.91; O -2.15 1.25 -1.66; O -0.85 -1.45 2.60; O 1.93 -1.69 -1.87; O 1.79 2.44 1.09; O 2.51 1.24 -1.78; O -2.72 1.27 1.51; Ga 2.69 -1.14 1.77; O 0.34 2.94 -1.72"}, "cell's_gap_eV": {"r²SCAN": 1.18, "HSE06": 2.23, "DD-PBE0": 2.97, "HISS": 3.12, "HSE06, relaxed": 2.28}, "calculated_static_permittivity_in_the_correction": 14.3, "charges": [{"charge": "+2", "starting_structures": "29, of which 10 went to another place or bonding", "film's_change": {"furthest_move": "O by 1.36 Å", "move_over_0.5_Å": "1 O, 2 Zn, 1 Ga and 1 In", "bonds_broken": "1 In–O and 1 Zn–O", "bonds_made": "1 In–O, 1 Ga–O and 1 Zn–O"}, "atoms_within_3.5_Å_xyz": "Zn -1.41 0.15 1.93; Zn 1.24 2.11 -0.67; O -1.94 1.10 -1.43; Ga 0.82 -2.44 -0.72; O 1.42 -2.14 1.01; O -0.86 -2.30 -1.40; In -2.43 -0.89 -1.41; O -0.86 -1.46 2.63; O 1.78 2.46 1.08; O 2.05 -1.74 -1.91; Ga 2.69 -1.01 1.76; O 2.52 1.31 -1.84; O -2.76 1.33 1.57; Zn 0.77 2.08 2.67; Ga 1.98 -0.23 -2.86", "formation_energy_eV": {"r²SCAN": 3.63, "HSE06": 3.74, "DD-PBE0": 4.39, "HISS": 4.75, "HSE06, relaxed": 3.8}, "of_which_the_images'_correction_in_r²SCAN_eV": 0.36, "a_lower_form_one_hop_away": {"hop": "the vacancy moves", "barrier_in_r²SCAN_eV": 1.44, "formation_energy_eV": {"r²SCAN": 1.62, "HSE06": 1.84, "DD-PBE0": 2.51, "HISS": 3.04, "HSE06, relaxed": 1.9}}}, {"charge": "+1", "starting_structures": "3, of which 2 gave electrons to the conduction band", "trapped_electrons": {"of_the_highest_filled_level": "Ga with 3 O has 22% (and gains 0.43 e), Zn with 3 O has 15% (and gains 0.22 e), Zn with 3 O has 8% (and gains 0.13 e)", "closest_of_those_metals": "Ga–Zn at 3.23 Å, against 3.26 in the perfect film"}, "film's_change": {"furthest_move": "O by 0.29 Å"}, "trapped_electrons'_Kohn–Sham_level_eV": {"r²SCAN": -0.86, "HSE06": -1.45, "DD-PBE0": -2.15, "HISS": -2.07, "HSE06, relaxed": -1.4}, "formation_energy_eV": {"r²SCAN": 4.75, "HSE06": 4.81, "DD-PBE0": 5.15, "HISS": 5.62, "HSE06, relaxed": 4.84}, "of_which_the_images'_correction_in_r²SCAN_eV": 0.11}, {"charge": "0", "starting_structures": "31", "trapped_electrons": {"of_the_highest_filled_level": "Ga with 3 O has 13% (and gains 0.62 e), Zn with 3 O has 13% (and gains 0.40 e), Zn with 3 O has 9% (and gains 0.26 e)", "closest_of_those_metals": "Ga–Zn at 2.72 Å, against 3.26 in the perfect film"}, "film's_change": {"furthest_move": "Ga by 0.31 Å"}, "atoms_within_3.5_Å_xyz": "Ga 0.62 -1.33 -0.54; Zn 0.94 1.36 -0.38; Zn -0.98 0.28 1.49; O -0.87 -2.18 -1.32; O 1.50 -2.30 0.91; O -2.07 1.22 -1.61; In -2.45 -0.80 -1.45; O -0.83 -1.39 2.50; O 1.91 -1.66 -1.84; O 1.80 2.39 1.06; O 2.50 1.22 -1.74; O -2.66 1.24 1.46; O 0.35 2.84 -1.63; Ga 2.70 -1.13 1.79", "trapped_electrons'_Kohn–Sham_level_eV": {"r²SCAN": -1.02, "HSE06": -1.68, "DD-PBE0": -2.38, "HISS": -2.29, "HSE06, relaxed": -1.66}, "formation_energy_eV": {"r²SCAN": 4.15, "HSE06": 3.99, "DD-PBE0": 4.01, "HISS": 4.45, "HSE06, relaxed": 3.98}, "a_lower_form_one_hop_away": {"hop": "the vacancy moves", "barrier_in_r²SCAN_eV": 1.78, "formation_energy_eV": {"r²SCAN": 3.77, "HSE06": 3.65, "DD-PBE0": 3.67, "HISS": 4.08, "HSE06, relaxed": 3.65}}}], "level_(+2/0)_from_the_conduction_edge_eV": {"r²SCAN": 0.26, "HSE06": 0.12, "DD-PBE0": -0.19, "HISS": -0.15, "HSE06, relaxed": 0.09}, "that_level_with_the_lower_forms_one_hop_away_eV": {"r²SCAN": 1.07, "HSE06": 0.9, "DD-PBE0": 0.58, "HISS": 0.52, "HSE06, relaxed": 0.87}, "stable_charge_at_the_conduction_edge,_before_any_hop": {"r²SCAN": "+2", "HSE06": "+2", "DD-PBE0": "0", "HISS": "0", "HSE06, relaxed": "+2"}, "those_methods_agree_on_it": false, "levels_with_every_charge_at_the_chosen_site_eV": {"(+2/+1)": {"r²SCAN": 1.12, "HSE06": 1.07, "DD-PBE0": 0.76, "HISS": 0.87, "HSE06, relaxed": 1.04}, "(+1/0)": {"r²SCAN": -0.6, "HSE06": -0.82, "DD-PBE0": -1.15, "HISS": -1.18, "HSE06, relaxed": -0.86}}, "correlation_energy_U_there,_the_second_electron's_level_less_the_first's_eV": {"r²SCAN": -1.72, "HSE06": -1.89, "DD-PBE0": -1.91, "HISS": -2.05, "HSE06, relaxed": -1.9}, "notes": ["In DD-PBE0 and HISS, the other charge is the stable one after that hop."], "note_on_the_runs": "A run of rough relaxations has up to four, with the time of all and the steps of the longest.", "run_times": ["rough r²SCAN relaxations of a search, in our DFT code, 36 runs (167 to 168 atoms): 31 to 859 s each on 8 vCPUs (AMD EPYC).", "relaxations with a learned potential, and not DFT, 2 runs (167 atoms): 6 to 8 s each on one shared H100.", "r²SCAN relaxation and single point, in our DFT code, 4 runs (167 to 168 atoms): 223 to 352 s each on 8 vCPUs (AMD EPYC, Intel Xeon).", "single points in HSE06, DD-PBE0, HISS, with the search for lower states, in our DFT code, 4 runs (167 to 168 atoms): 39 to 136 s each on one H200.", "HSE06 relaxation and single point, in our DFT code, 4 runs (167 to 168 atoms): 21 to 61 s each on one H200.", "the molecule O₂ in each method, in our DFT code (2 atoms): 43 s on one H200.", "r²SCAN force constants by finite differences, in our DFT code (168 atoms): 255 s on 8 vCPUs (AMD EPYC).", "single points in r²SCAN, HSE06, DD-PBE0, HISS, with the search for lower states, in our DFT code (168 atoms): 128 s on one H200.", "single points in HSE06, with the search for lower states, in our DFT code (168 atoms): 43 s on one H200."]}